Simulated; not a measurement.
{"formula": "KAgAlF6", "space_group": "C2", "property": "orbital make-up of the electronic states", "method": {"name": "r²SCAN, with Löwdin's projections of the states", "program": "our DFT code", "known_error": "In our tests on 61 crystals, our DFT code and VASP agreed within 0.05 eV on a centre and 1 point on a share nine times in ten, but another choice of orbitals often changes a share by 10 to 60% of itself, and typically moves a centre by 0.1 eV, or by 0.3 for an early metal's d and 0.7 for a metal's p."}, "notes": ["Our DFT code projects the states on free atoms' orbitals, made orthogonal by Löwdin's method, and our own script averages over energy, so counts and shares are approximate.", "A shell's centre is the mean energy of the middle 80% of its filled states, over all its element's atoms, and its marks are the means around their 10% and 90% points. Its count includes its share of the bonds, so a formally empty shell has one too.", "What a shell has below the lowest energy that is counted, as in the 2s bands of N, O and F, is left out, so its count can be short.", "Energies are from the valence-band top, and states are counted down to −12 eV, or −17 for K 3p. A shell may have gaps between its marks, so its centre is a mean and needn't be a level. Weight in a distant band can pull a mark far out, and the centre too.", "The shares of the highest filled and the lowest empty state are means over any states that are degenerate with them. Those within 0.3 eV can differ, since a flatter band nearby can outweigh that state.", "The rest of the states lies in shells that aren't named, such as most elements' outer s, or in no orbital, as between the atoms. Most metals' empty p shells aren't projected on, so their neighbours' counts and shares take in part of that weight.", "The remaining notes are on the crystal's structure and ground state.", "r²SCAN can choose the wrong magnetic order, or give one to a crystal that really has none."], "caution": "The crystal's structure or ground state is in some doubt; see the notes after the results.", "values": {"filled_shells": {"K 3p": {"electrons_per_atom": 6.0, "centre_eV": -10.4, "lower_mark_eV": -10.4, "upper_mark_eV": -10.4}, "Ag 4d": {"electrons_per_atom": 9.3, "centre_eV": -2.4, "lower_mark_eV": -4.9, "upper_mark_eV": -0.5}, "Al 3p": {"electrons_per_atom": 0.5, "centre_eV": -4.26, "lower_mark_eV": -5.3, "upper_mark_eV": -2.2}, "F 2p": {"electrons_per_atom": 5.7, "centre_eV": -3.11, "lower_mark_eV": -5.0, "upper_mark_eV": -1.4}}, "shares_within_0.3_eV_of_the_valence_band_top_percent": {"Ag 4d": 53, "F 2p": 44, "the rest": 2}, "shares_within_0.3_eV_of_the_conduction_band_bottom_percent": {"Ag 4d": 60, "F 2p": 38, "the rest": 2}, "shares_of_the_highest_filled_state_percent": {"Ag 4d": 51, "F 2p": 47, "the rest": 2}, "shares_of_the_lowest_empty_state_percent": {"Ag 4d": 61, "F 2p": 36, "Al 3p": 1, "the rest": 2}, "other_spins_edge_below_the_valence_band_top_eV": 0.33, "other_spins_edge_above_the_conduction_band_bottom_eV": 4.38, "top_and_bottom_have_opposite_spins": false}, "structure": {"cell": {"a": 5.608, "b": 9.224, "c": 5.477, "beta": 91.62}, "sites": [["K", "2a", 0, 0, 0], ["Ag", "2b", 0, 0.6702, 0.5], ["Al", "2b", 0, 0.3336, 0.5], ["F", "4c", 0.1203, 0.4828, 0.6926], ["F", "4c", 0.1273, 0.2065, 0.7056], ["F", "4c", 0.2195, 0.834, 0.6692]], "relaxed_in": "r²SCAN", "starting_structure": "a calculated one from the Alexandria database"}, "ground_state": {"method": "r²SCAN", "program": "our DFT code", "energy_above_hull_meV_per_atom": 51, "magnetic_order": "ferromagnetic", "kind_of_order_is_decided_in_this_method": false}, "notes_on_the_results": {"notes": ["The highest energy at which K 3p holds most of the states is −10.34 eV, and the next band begins 4.35 eV above that.", "The remaining notes are on the crystal's structure and ground state.", "The magnetic order is undecided, since the lowest states are too close to rank with confidence.", "Without a U, the gap in r²SCAN of a compound with moments on an open d shell can be several times too narrow."]}, "run_times": {"this_property": ["Our DFT code, r²SCAN single point with density of states (9 atoms, 6×6×6 k-mesh, 1,440-point k-mesh for the density of states, spin-polarised): 73 s on 16 vCPUs (Intel Xeon)."]}}